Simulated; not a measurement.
{"subject": "Segregation of O to the coincidence interface of Mo(110) with bcc Ta(110)", "series": ["Guests at the coincidence interface of Mo(110) with bcc Ta(110), in which the guest changes", "O at the interfaces of Mo (bcc), in which the other material or the faces that meet changes"], "method": "Plane-wave PAW r²SCAN, at a cutoff of 540 eV, with no spin–orbit coupling, zero-point energy or entropy. The periodic cell has 87 sites and one guest for every 0.63 nm² of the interface, 8.2 Å from its images. Its size is fixed, and its second interface, whose atoms are held, is 13.6 Å away across the Mo. The learned potential PET-MAD proposed forms at the interface from 86 starts. r²SCAN relaxed 7 of those forms, mostly the likeliest to be lowest. The perfect crystal, in a cell of 128 sites, was searched likewise. The starts had the guest both on sites and in holes, and an atom that it replaces goes to the perfect crystal. The interface has more symmetry than the whole cell, so some of the forms that were relaxed may be near copies. Only the lowest of any that match is listed. A guest beside a vacancy wasn't tried, and a large one may lie lower there. Nor was it tried on the sites of the Ta or inside that, where it may lie lower. Relaxations ran to 0.015 eV/Å, looser than the program's default, on 6 k-points with a Gaussian smearing of 0.25 eV. Each energy is a single point on 38 k-points, at a smearing of 0.15 eV, with a search for lower electronic states, extrapolated to no smearing. In those the program solves a few k-points and interpolates to the rest, which isn't its default, and the search's trials take a coarser mesh. The other cells' meshes are about as dense. The other methods are such single points on r²SCAN's lowest structures, scaled to their own volume of Mo: PBEsol (510 eV, lengths × 0.9932) and RPBE (510 eV, lengths × 1.008). Neighbours are an element's atoms up to 1.25 times as far as its nearest. A segregation energy is a form's energy less that of the guest's lowest form in the perfect crystal, so a negative one means that the interface binds it. Whether the guest would dissolve or precipitate isn't tested.", "known_errors": "In our tests on 6 cases at interfaces, twice the area moved the lowest segregation energy by 0.04 eV on average (8% of the mean size, and at most 0.11 eV), and the change in the work of separation by 0.07 eV on average (8% of the mean size, and at most 0.18 eV). Harder searches on other potentials found a form over 0.05 eV lower, in the bulk or at the interface, in none of 20 random cases, and on the faces in 4 of 20. None of those tests had a compound wire or SiO2. ", "lab_check": "Too few measurements could be compared to pass or fail our segregation energies at interfaces. Against the only one, a loosely measured enthalpy at Al's interface with Al₂O₃, r²SCAN bound the guest too weakly, by 57% of the measured size.", "clean_interface": {"method": "r²SCAN", "surface_cells_of_wire_and_partner": [9, 8], "angle_between_their_shortest_lattice_vectors_deg": 19.5, "wire_strain_percent": 0, "partner_principal_strains_percent": [1.1, 1.1], "wire_thickness_A": 13.6, "partner_thickness_A": 9.3, "wire_atoms_in_a_full_layer": 9, "wire_atoms_added_at_the_interface": 1, "wires_outer_layers": [{"atoms": 1, "spacing_from_the_partners_first_layer_A": 0.08}, {"atoms": 9, "spacing_from_the_partners_first_layer_A": 2.32}], "pairs_across_the_interface": {"Mo-Ta": {"shortest_A": 2.66, "within_3.89_A": {"pairs_per_nm2": 64.9, "mean_A": 3.0}}}, "work_of_separation_J_m2": 5.29, "parted_face": "The faces keep the interface's own arrangement or number of atoms, so they aren't both perfect.", "work_of_adhesion_against_a_perfect_face_J_m2": 5.01, "work_of_parting_one_layer_within_the_wire_J_m2": 6.02, "found_by": "learned potentials' searches over translations and the number of the wire's atoms, with the lowest forms relaxed in r²SCAN. The orientation and termination were chosen, and the interface was kept sharp."}, "doubts": ["Some of these results are doubtful; see the notes after them."], "in_the_perfect_crystal": [{"form": "interstitial", "r²SCAN": {"nearest_site_of_the_clean_cell_A": 1.61, "guest_to_neighbours_A": {"Mo": [1.93, 1.93, 2.07, 2.07]}, "guest_Voronoi_volume_A3": 9.9, "largest_move_of_the_host_A": 0.32, "guest_Bader_charge_e": -1.27}}, {"form": "in place of Mo", "r²SCAN": {"site_without_the_guest": {"neighbours": "14 Mo at a mean 2.91 Å", "Voronoi_volume_A3": 15.6}, "guest_off_that_site_A": 1.3, "guest_to_neighbours_A": {"Mo": [2.03, 2.18, 2.18, 2.19, 2.19]}, "guest_Voronoi_volume_A3": 13.4, "largest_move_of_the_host_A": 0.18, "guest_Bader_charge_e": -1.2, "above_the_lowest_eV": 0.32}}], "at_the_interface": [{"form": "interstitial, 1.5 Å from the plane, towards the Ta", "r²SCAN": {"nearest_site_of_the_clean_cell_A": 1.65, "guest_to_neighbours_A": {"Ta": [1.99, 2.0, 2.09, 2.12, 2.13]}, "guest_Voronoi_volume_A3": 10.3, "largest_move_of_the_host_A": 0.38, "guest_Bader_charge_e": -1.41, "segregation_energy_eV": -2.62}}, {"form": "interstitial, 1.5 Å from the plane, towards the Ta", "r²SCAN": {"nearest_site_of_the_clean_cell_A": 1.6, "guest_to_neighbours_A": {"Ta": [1.98, 2.01, 2.06, 2.13, 2.14]}, "guest_Voronoi_volume_A3": 10.3, "largest_move_of_the_host_A": 0.4, "guest_Bader_charge_e": -1.41, "segregation_energy_eV": -2.44}}, {"form": "in place of Mo, 1.1 Å from the plane, towards the Ta (the roomiest site)", "r²SCAN": {"site_without_the_guest": {"neighbours": "4 Mo at a mean 2.96 Å and 7 Ta at a mean 2.81 Å", "Voronoi_volume_A3": 16.6}, "guest_off_that_site_A": 1.34, "guest_to_neighbours_A": {"Ta": [2.07, 2.07, 2.16, 2.2], "Mo": [2.33]}, "guest_Voronoi_volume_A3": 13.2, "largest_move_of_the_host_A": 0.32, "guest_Bader_charge_e": -1.34, "segregation_energy_eV": -2.02}}, {"form": "interstitial, on the plane", "r²SCAN": {"nearest_site_of_the_clean_cell_A": 1.55, "guest_to_neighbours_A": {"Mo": [2.0, 2.28, 2.29], "Ta": [2.01, 2.11, 2.2]}, "guest_Voronoi_volume_A3": 9.9, "largest_move_of_the_host_A": 0.48, "guest_Bader_charge_e": -1.36, "segregation_energy_eV": -1.71}}], "lowest_form": {"segregation_energy_eV": {"r²SCAN": -2.62, "PBEsol": -2.37, "RPBE": -2.3}, "agreement": "The methods agree on the sign. In r²SCAN, PBEsol and RPBE the interface binds the guest. They span 0.32 eV, or 12% of the largest."}, "cohesion": {"method": "The cell is parted between its two materials by 13 Å of vacuum, with a dipole correction, and relaxed. The change in the work of separation is the guest's energy on the faces less that in its lowest form at the interface (Rice and Wang's measure), so a positive one strengthens it and a negative one embrittles it. This is ideal brittle parting, with no plasticity, and it matters only as far as the guest gathers there. r²SCAN relaxed 4 of the potential's forms on the faces. Places that would also send a loosely bound Mo atom of the face to the perfect crystal aren't counted. The two materials stay joined at the cell's second interface.", "lab_check": "This sort missed its lab check, of the sign of a guest's effect on adhesion. With the guest in the lowest form that counted on either face, r²SCAN (in some cases r²SCAN+rVV10) had the right sign in 12 of 13 cases where it lowers a measured adhesion, and in 6 of 11 where it raises one (3 of 11 before we found values on oxides' faces unsound, and stopped counting them). With the guest kept on the wire's face those were 9 of 13 and 9 of 11. Most of the measurements are loose, and a bare face can be far more reactive than a real one.", "with_the_guest_on_the_face_of_the_wire": {"form": "added, 0.6 Å beneath the outermost plane of the face of Mo, which is only of adatoms, though open to the vacuum", "r²SCAN": {"guest_to_neighbours_A": {"Mo": [2.02, 2.02, 2.05]}, "largest_move_of_the_host_A": 0.12, "guest_Bader_charge_e": -1.13, "change_in_work_function_eV": 0.02, "segregation_energy_eV": -4.08}, "change_in_work_of_separation_eV_per_guest": {"r²SCAN": -1.46, "PBEsol": -1.68, "RPBE": -1.75}, "at_this_coverage": {"r²SCAN": {"J_m2": -0.37, "percent_of_the_clean_work": -7.0}}, "agreement": "The methods agree on the sign. In r²SCAN, PBEsol and RPBE it lowers the work of this parting, which isn't the easiest. They span 0.29 eV, or 17% of the largest."}, "with_the_guest_on_the_face_of_the_other_material": {"form": "added, 1.1 Å beyond the outermost plane of the face of Ta", "r²SCAN": {"guest_to_neighbours_A": {"Ta": [2.04, 2.04, 2.06]}, "largest_move_of_the_host_A": 0.27, "guest_Bader_charge_e": -1.28, "change_in_work_function_eV": -0.21, "segregation_energy_eV": -5.17}, "change_in_work_of_separation_eV_per_guest": {"r²SCAN": -2.55, "PBEsol": -2.51, "RPBE": -2.69}, "at_this_coverage": {"r²SCAN": {"J_m2": -0.65, "percent_of_the_clean_work": -12.2}}, "agreement": "The methods agree on the sign. In r²SCAN, PBEsol and RPBE it lowers the work of separation of the interface. They span 0.18 eV, or 7% of the largest."}}, "structure": {"about": "The lowest form at the interface, relaxed in r²SCAN, in Å, from the guest outwards. The interface is normal to z.", "cell": [[8.186, 0.0, 0.0], [-2.729, 7.718, 0.0], [-0.627, 1.257, 22.919]], "atoms": "O 0.00 0.00 0.00; Ta -1.17 -1.57 -0.38; Ta 1.15 1.60 -0.37; Ta -0.22 0.09 2.08; Ta -1.68 1.23 -0.40; Ta 1.73 -1.17 -0.41; Mo 0.09 -0.02 -2.82; Ta 2.45 1.07 2.12; Ta -0.34 -2.75 2.15; Ta -0.44 2.93 2.07; Ta -3.00 -0.71 2.03; Ta 2.49 -1.90 2.12; Mo -2.61 -0.04 -2.75; Mo -0.78 2.54 -2.75; Mo 0.99 -2.58 -2.75; Mo 2.81 0.00 -2.76; Mo -1.72 -2.61 -2.79; Mo 1.94 2.55 -2.79; Ta -3.14 2.13 2.01; Ta -4.37 1.14 -0.44; Ta -2.53 3.80 -0.40; Ta 1.04 -0.84 4.39; Mo 4.45 -1.39 -0.47; Ta 2.86 -3.72 -0.45; Ta -1.73 1.10 4.36; Ta 0.98 2.05 4.36; Ta -1.71 -1.80 4.35; Mo -3.49 2.52 -2.76; Mo -0.79 -1.30 -4.98; Mo 1.02 1.26 -4.98; Mo 3.72 -2.57 -2.74; Mo -1.70 1.27 -4.99; Mo 1.94 -1.31 -4.97; Ta 3.76 0.13 4.35; Ta -1.76 3.98 4.37; Mo -3.52 -1.30 -4.96; Mo 0.13 -3.88 -4.97; Ta 3.75 -2.78 4.35; Ta -5.23 3.73 -0.50; Ta 4.97 -3.66 2.07; Ta -0.33 0.24 6.65; Mo -4.42 1.26 -4.97; Mo -2.61 -3.88 -4.97; Mo 2.84 -3.88 -4.97; Ta -4.49 3.03 4.35; Ta 2.34 1.10 6.68; Mo 0.13 -0.02 -7.19; Ta -0.39 -2.76 6.64; Ta 2.42 -1.71 6.65; Ta -2.99 -0.92 6.63; Ta -0.52 3.12 6.63; Ta -3.17 1.95 6.65; Mo -2.60 -0.02 -7.19; Mo -0.78 2.55 -7.19; Mo 1.04 -2.59 -7.19; Mo 2.86 -0.02 -7.19; Mo -1.69 -2.60 -7.19; Mo 1.95 2.55 -7.19; Ta 2.26 3.90 6.65; Mo -3.51 2.55 -7.19; Mo 3.77 -2.60 -7.19; Mo 1.34 -0.09 9.05; Mo -1.43 -0.07 9.08; Mo 0.53 2.46 9.00; Mo -0.76 -1.31 -9.42; Mo 1.06 1.26 -9.42; Mo -0.46 -2.62 9.22; Mo -1.67 1.26 -9.43; Mo -2.20 2.53 9.08; Mo 1.97 -1.31 -9.41; Mo 2.29 -2.70 9.08; Mo 4.02 -0.01 9.00; Mo -3.20 -2.56 9.08; Mo -3.50 -1.31 -9.42; Mo 0.15 -3.88 -9.42; Mo -4.40 1.26 -9.42; Mo -2.58 -3.89 -9.41; Mo 2.88 -3.88 -9.42; Mo -4.98 2.55 9.05; Mo -0.46 1.22 11.29; Mo 0.44 -1.34 11.29; Mo 2.26 1.23 11.27; Mo -2.33 -1.31 11.28; Mo -3.21 1.24 11.29; Mo 3.16 -1.33 11.30; Mo -1.34 3.78 11.28; Mo 1.37 3.80 11.29; Mo -4.11 3.81 11.29"}, "notes_on_the_results": {"doubts": ["One added Mo atom has entered the first layer of Ta, so this interface isn't quite sharp, and further mixing wasn't tried."]}, "run_times": ["relaxations with the learned potential PET-MAD, which propose the guest's sites, 3 runs (87 to 128 atoms): 83 to 157 s each on 16 vCPUs (AMD EPYC).", "r²SCAN relaxation, 19 runs (87 to 129 atoms): 162 to 2,175 s each on 8 vCPUs (AMD EPYC, Intel Xeon).", "r²SCAN single point, with a search for lower electronic states, in the DFT code, 5 runs (87 to 129 atoms): 34 to 63 s each on one H200.", "PBEsol stresses of the perfect crystal, for its lattice, in the DFT code (1 atoms): 5 s on 16 vCPUs (AMD EPYC).", "PBEsol single point, with a search for lower electronic states, in the DFT code, 4 runs (87 to 129 atoms): 30 to 36 s each on one H200.", "RPBE stresses of the perfect crystal, for its lattice, in the DFT code (1 atoms): 4 s on 16 vCPUs (AMD EPYC).", "RPBE single point, with a search for lower electronic states, in the DFT code, 4 runs (87 to 129 atoms): 19 to 33 s each on one H200.", "r²SCAN single point, with a search for lower electronic states, in the DFT code, 7 runs (87 to 88 atoms): 1,181 to 1,954 s each on 8 vCPUs (AMD EPYC, Intel Xeon).", "PBEsol single point, with a search for lower electronic states, in the DFT code, 2 runs (87 to 88 atoms): 773 to 1,124 s each on 8 vCPUs (AMD EPYC).", "RPBE single point, with a search for lower electronic states, in the DFT code, 2 runs (87 to 88 atoms): 1,149 to 1,191 s each on 8 vCPUs (AMD EPYC).", "r²SCAN relaxation, 3 runs (86 to 88 atoms): 348 to 846 s each on 16 vCPUs (AMD EPYC).", "r²SCAN relaxation, in which at least one calculation stopped for want of memory, 2 runs: 498 to 947 s each on 8 vCPUs (AMD EPYC).", "r²SCAN single point, with a search for lower electronic states, in the DFT code (88 atoms): 69 s on one H100.", "PBEsol single point, with a search for lower electronic states, in the DFT code (88 atoms): 765 s on 16 vCPUs (Intel Xeon 6975P-C).", "RPBE single point, with a search for lower electronic states, in the DFT code (88 atoms): 1,124 s on 16 vCPUs (Intel Xeon Platinum 8488C)."]}